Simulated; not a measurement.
{"formula": "Li3AlN2", "space_group": "Ia-3", "property": "point defect", "of": {"defect": "Mg on Li's site"}, "method": {"name": "r²SCAN supercell at one k-point, searched from several starting structures in PBEsol, corrected for its size, and set against HSE06's band edges", "program": "VASP 6.6.1, with our DFT code for the band edges and the permittivity, and pydefect 0.10.1 for the correction"}, "notes": ["Charges from +1 to −1 were calculated, in a supercell of 96 atoms whose images lie 9.4 Å apart. There, at one mean-value k-point, away from Γ, VASP relaxed ten defect structures with PBEsol, and then, with r²SCAN, the best at each charge that the defect held. A relaxation stops, often at its first step in the second functional, once it is predicted to gain under 4 meV more in the first or 8 meV in the second, and that gain is counted. One that runs out of steps may have up to 50 meV left. The size correction (after Kumagai and Oba) uses a static permittivity of 9.0.", "Aligned by the mean electrostatic potential, HSE06's valence-band top lies 0.64 eV below r²SCAN's, and its conduction-band bottom 0.07 eV below r²SCAN's, whose gap is 3.57 eV with the supercell's settings. Unless it is said below, a deep level stays put while those edges move, so its depth changes by that edge's shift.", "The remaining notes are on the crystal's structure and ground state.", "The gap in r²SCAN is typically 20 to 30% too narrow, by our tests."], "caution": "Some of these results are doubtful; see the notes after them.", "values": {"host_band_gap_eV": 4.15, "stable_charges": [1, 0], "further_charges_may_be_stable": true, "transition_levels": [{"charges": "+1/0", "above_valence_band_eV": 4.08, "below_conduction_band_eV": 0.07, "kind": "shallow donor"}], "formation_energy_with_fermi_level_at_valence_band_top_eV": {"+1": -1.87, "0": 2.21}, "formation_energy_with_fermi_level_in_mid_gap_eV": 0.2, "growth_for_these_energies": {"favours_the_defect": "most", "chemical_potentials_from_elements_at_0_K_eV": {"Mg": -0.01, "Li": -0.14}, "in_equilibrium_with": ["solid AlN from the Materials Project", "solid LiMg₂ from the Materials Project", "solid Mg₃N₂ from the Materials Project"]}}, "structure": {"cell": {"a": 9.425}, "sites": [["Li", "48e", 0.1112, 0.1515, 0.3757], ["Al", "16c", 0.1154, 0.1154, 0.1154], ["N", "8a", 0, 0, 0], ["N", "24d", 0.217, 0, 0.25]], "relaxed_in": "r²SCAN", "starting_structure": "a measured one from the Crystallography Open Database"}, "ground_state": {"method": "r²SCAN", "program": "our DFT code", "energy_above_hull_meV_per_atom": 0, "magnetic_order": "none"}, "notes_on_the_results": {"notes": ["The level (+1/0) is shallow: no deeper state of its electron was found by a search that began in PBEsol, and a hydrogen-like model with a calculated band mass of 0.43 free-electron masses binds it by roughly 0.072 eV.", "At a charge of +1, it has 4 N at 2.06 to 2.11 Å, 4 Li at 2.38 Å and 1 Al at 2.58 Å, where Li had 4 N at 2.05 to 2.15 Å, 4 Li at 2.26 Å and 1 Al at 2.48 Å.", "At a charge of −1 the extra electrons spread widely from each of the search's usual starting structures that settled in PBEsol, whose conduction band lies too low. So four distorted starting structures were relaxed again at a k-point where that band lies 1.35 eV higher. None gave a settled structure with those electrons localised in the gap. A DX centre isn't ruled out.", "N₂ is taken as no richer than at 1000 K and 1 bar, and all else is at 0 K. With the Fermi level less than 1.87 eV above the valence-band top its energy is below zero, so it would form until it had pushed the Fermi level back.", "Only the nearest neighbours are listed, so longer bonds may be left out. HSE06 often makes so wide a gap too narrow, by a few tenths of an eV or, in the widest, by over 2 eV, so levels may lie further from one edge or both than is given, and one just inside the true gap may be missed. The edges' error also passes into the formation energies of charged states, and of those with a shallow or localised carrier."], "on_the_method": {"known_error": "Twenty donors' levels were 0.15 eV from measured ones on average, but the seven deeper than 0.1 eV were 0.4 off and the worst 1.4; formation energies were 0.5 eV off for Schottky and Frenkel pairs, nearly all in halides, and a like calculation of neutral oxygen vacancies was 0.8 eV off."}}, "run_times": {"this_property": ["Our DFT code, r²SCAN single point (48 atoms, 3×3×3 k-mesh): 11 s on 4 vCPUs (Intel Xeon Platinum 8488C).", "Our DFT code, HSE06 single point with band energies (48 atoms, 3×3×3 k-mesh, bands at 2 k-points): 88 s on 16 vCPUs (Intel Xeon).", "Our DFT code, r²SCAN single point with band energies (48 atoms, 4×4×4 k-mesh, bands at 4 k-points): 7 s on 16 vCPUs (Intel Xeon).", "Our DFT code, r²SCAN DFPT Γ-point phonons, permittivity and Born charges with their ground state (48 atoms, 3×3×3 k-mesh, further k-points of its own for the field's response): 2.5 min on 4 vCPUs (Intel Xeon 6975P-C).", "pydefect, finite-size charge corrections, 9 runs: 2 s each on 4 vCPUs (AMD EPYC), summing to 18 s.", "Its runs, timed or not, include those on the perfect crystal, and any on an element, but not those behind its hull of competing phases."]}}